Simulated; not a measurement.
{"formula": "K2NaSb", "space_group": "P6_3/mmc", "property": "electric field gradients and quadrupole couplings", "method": {"name": "r²SCAN+rVV10", "program": "dft", "known_error": "In our tests on 74 crystals, 83 quadrupole couplings of various elements lay typically 10% from the measured ones, and within 25% four times in five, though small ones can be far off."}, "notes": ["The gradients are for atoms at rest. Vzz is the tensor's principal value of largest size. A coupling is the size of eQVzz/h, for the isotope's tabulated quadrupole moment Q (Stone, IAEA, INDC(NDS)-0833, 2021).", "Spin–orbit coupling is left out, which can move the gradients at and beside Sb. In our tests it moved some heavy elements' by next to nothing, and Bi's in Bi₂Se₃ by over half.", "The remaining notes are on the crystal's structure and ground state.", "Without spin–orbit coupling, a narrow gap in r²SCAN+rVV10 of a compound of Sb, Te, Hg or Tl can be too wide as well as too narrow.", "With spin–orbit coupling a gap in r²SCAN+rVV10 is usually too narrow, so it needn't be nearer the real one than the gap without."], "structure": {"cell": {"a": 5.585, "c": 10.905}, "sites": [["K", "4f", "1/3", "2/3", 0.5856], ["Na", "2b", 0, 0, 0.25], ["Sb", "2c", "1/3", "2/3", 0.25]], "relaxed_in": "r²SCAN+rVV10", "starting_structure": "a calculated one, made by putting other elements into a structure from the Materials Project or the Crystallography Open Database and relaxing it with the learned potential PET-OMat"}, "values": {"sites": {"K": {"Vzz_1e21_V_per_m2": -0.74, "asymmetry": 0.0, "isotope": "39K", "quadrupole_coupling_size_MHz": 1.07, "highest_NQR_line_MHz": 0.537}, "Na": {"Vzz_1e21_V_per_m2": 1.78, "asymmetry": 0.0, "isotope": "23Na", "quadrupole_coupling_size_MHz": 4.47, "highest_NQR_line_MHz": 2.24}, "Sb": {"Vzz_1e21_V_per_m2": 0.7, "asymmetry": 0.0, "Vzz_axis": "along c", "isotope": "121Sb", "quadrupole_coupling_size_MHz": 9.2, "highest_NQR_line_MHz": 2.76}}}, "ground_state": {"method": "r²SCAN+rVV10", "program": "dft", "energy_above_hull_meV_per_atom": 0, "magnetic_order": "none"}, "notes_on_the_results": {"notes": ["By Löwdin's projections, Sb's p orbital along the axis of Vzz holds 1.60 electrons, and the two across it 1.59 each on average. These counts move charge from anions to cations, so they compare only between sites with like neighbours, and to about 0.03 electron. In our tests an imbalance of under 0.2 electron followed the gradient poorly."]}, "run_times": {"this_property": ["r²SCAN+rVV10 single point with electric field gradients (8 atoms, 196 k-points): 16 s on 4 vCPUs (Intel Xeon).", "r²SCAN+rVV10 single point (8 atoms, 196 k-points): 15 s on 4 vCPUs (Intel Xeon).", "Together these used 2.1 vCPU-minutes."]}}